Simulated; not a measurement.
{"title": "A matched pair for the selective deposition of Ru: RuO₄, with Si(nBu)(OH)₃ as the inhibitor, on TiN(100) and on Si₃N₄", "precursor": "RuO₄ [ruthenium tetroxide]", "inhibitor": "Si(nBu)(OH)₃ [butyltrihydroxysilane]", "co-reactant": "H₂ [hydrogen]", "series": ["Selective deposition: RuO₄ [ruthenium tetroxide], after each inhibitor, on two surfaces. The first is bare TiN(100), and the second is amorphous Si₃N₄ with 4.3 NH₂ and 4.3 NH per nm²"], "method": "Plane-wave PAW DFT, on periodic slabs. Learned potentials quenched any glass and proposed the poses and paths, and r²SCAN+rVV10 refined the lowest, so it gives the structures, bond lengths and charges. The other functionals' energies are single points on those structures, with hybrids only where the slab has a gap. A lower pose or path may exist, and only a few sorts of first reaction were searched. On a layer those were up to three sorts at what is left of the surface, and one attack on the inhibitor.", "known_errors": "Such calculations failed our test of whether they predict a measured selectivity. A kinetic rule, which we fixed beforehand, turned their energies into a call of growth on one surface, on the other, or with no selectivity. It was right for 22 of 50 published cases (44%), where always saying “no selectivity” is right for 25. Of the 25 selective cases it got 6 and had 3 backwards, and it called 9 of the other 25 selective. Where all the functionals agreed it was right for 19 of 38. On 24 further cases it got 11, as does that same guess. This tests the slabs, the energies and that rule together, and says nothing of any one energy's accuracy. The simpler comparisons of rates that are given here weren't tested themselves, and neither they nor the methods' agreement should be read as a forecast of whether or where a film grows. Each surface is one small, ideal patch, which is taken to stay as it is. A rate is that of the most reactive site that was found, however scarce, so a face with few such sites can seem as reactive as one with many. Steps, grain boundaries, dirt, later reactions, the precursor's decomposition in the gas and the growth of nuclei are left out, so a ratio of first steps' rates isn't a film's selectivity. This method's transition states missed our check against measurements: r²SCAN+rVV10 put 18 of 19, mostly of small molecules on silicon and metals, lower against the gas than experiments do, and was off by 0.38 eV on average (76% of their mean size, or 3.7 decades in a rate at 250 °C), and rev-vdW-DF2 by 0.30 eV (59%). A second check judged r²SCAN+rVV10's mean errors by pass marks that we fixed beforehand. Its measurements are mostly of small molecules, and its desorptions mostly of weakly bound ones, near 200 K. The 55 free-energy barriers to desorption from metals were 22% off, mostly too high, which passes, but is no better than guessing one value for all (rev-vdW-DF2 was 30% off, mostly too low, and misses). Without Au and Ag r²SCAN+rVV10's error is 32%, which would miss. The 31 on bare oxides and graphite were 18% off, which passes (rev-vdW-DF2 was 29% off, and misses). The 20 prefactors of desorption were 1.5 decades off, mostly too high, which only just passes, but is no better than guessing one value for all. The 16 free-energy barriers to a first reaction on metals were 26% off, mostly too low, which misses (rev-vdW-DF2 was 26% off, mostly too low, and misses). The 14 free-energy barriers to a layer's decomposition on metals were 51% off, mostly too high, which misses, and is no better than guessing one value for all (rev-vdW-DF2 was 50% off, and misses). The worst was four times too high, in a perfect layer that left its fragments no free site, and 3 more layers gave no value. The 10 chances that a precursor reacts at a collision were 4.2 decades off, too high in 8, which misses, and is no better than guessing one value for all (rev-vdW-DF2 was 4.0 decades off, too high in 8, and misses). About half of those references are our estimates from the dose that saturates a face, whereas the calculation is for its best site. The 12 chances that H₂ or CH₄ reacts at a collision with a metal were 1.6 decades off, too high in 12, which passes (rev-vdW-DF2 was 1.0 decades off, too high in 10, and passes). The 43 full layers' densities were 27% off, which misses. On metals the outcome was right for 42 of 43 molecules that react on heating, and 18 of 27 that leave whole, which misses. Another 5 of its slowest cases hadn't ended. No rate was checked for a precursor of Mo, Ru or Hf, on a native oxide, or for any precursor on a layer. The Si₃N₄ slab isn't in its lowest form. The values here count from the slab as it was prepared, unless they say otherwise.", "definitions": "Energies are electronic ones, in eV, with no zero-point term. A binding energy, a top and a reaction energy count from the surface and the molecule apart, and are negative where they lie lower. A reaction's top is its highest saddle, or what stands in for one, and its products may lie higher still. Its barrier is that top above the whole molecule's bound state, as it's given. No barrier was searched between that state and the gas or a path's start, so the desorption barrier is taken as the binding's size. A reaction's values are those of the site where its path was followed, and its product may lie lower at another. A table of the fastest reaction's rates takes each method's own fastest at each temperature. But on a layer each reaction's way in from the gas was followed too, and gives the top where it's the harder step. A layer's loss counts from the intact layer, with any co-reactant apart. It's that of one of the better-held molecules, so a weaker one may go sooner, and the last ones later. A method that has no value for it is given r²SCAN+rVV10's in the fates. Those and the uptakes are a freshly dosed layer's, before any co-reactant. A star marks what is bound to the surface, and ·H a molecule or ligand that has taken up a hydrogen.", "rates": {"about": "Rates are by transition-state theory, from each named method's energies on r²SCAN+rVV10's structures, with a value for each temperature. The spread is the range of the methods' logarithms. rev-vdW-DF2 and optB88-vdW are close kin, so their agreement shows little. Gases are ideal, with their translation, rigid rotation, symmetry number and spin. Calculated vibrations are r²SCAN+rVV10's harmonic ones, of the whole molecule and of the surface's light atoms that it engages. A small imaginary one counts as real, and any under 50 cm⁻¹ is raised to that. Vibrations from the clean face are r²SCAN+rVV10's harmonic ones for the same sort of state without the inhibitor, so they leave out any entropy that crowding takes. Estimated vibrations come from a rule of ours, which turns a gas's rigid motions into soft vibrations and is fitted to calculated ones, so their prefactors are only typical ones. On 919 calculated states, most of them outside that fit, it misses the free energy's thermal part by 12% on average (about 13-fold in a rate at 280 °C), and by far more with bulky ligands, so it's shifted to match a like calculated state where there is one. Every site is taken to cover 0.2 nm², to match the calculated one, to ignore its neighbours and to trap each molecule that strikes it while it's empty. Desorption follows from that by detailed balance. “At once” marks a constant over kT/h, about 10¹³ s⁻¹, where this theory fails and no spread is given. A reaction's rate is how fast an unreacted site is converted for good, if that were its only reaction. A product can fall back until its by-product leaves, or until a further step uses it up, which is assumed to take a second. Only the time that a site spends unreacted is counted, so a rate can exceed that step's. A layer's group that leaves as a molecule counts as lost only once it's in the gas. An H atom that splits off an arriving molecule on a metal is assumed not to return. The rate includes the wait for a molecule, so it can't exceed the collisions, and methods that all reach that limit may still differ on the barrier. Tunnelling, other conformers and a weakly bound molecule's free gliding are left out, so the spread isn't the whole error. These are single steps on an ideal face, and not rates of growth.", "celsius": [150, 250, 350], "pressures_Pa": {"precursor": 10, "inhibitor": 100, "co-reactant": 100}}, "surfaces": {"TiN(100)": {"is": "bare TiN(100)", "work_function_eV": {"r²SCAN+rVV10": 2.79}}, "Si₃N₄": {"is": "amorphous Si₃N₄ with 4.3 NH₂ and 4.3 NH per nm²", "note": "This is one patch of 1.2 nm² of one glass, whose sites differ from each other and from other patches'. Its top has tetrahedra that share an edge, which may be unusually reactive.", "slab's_band_edges_from_the_vacuum_eV": {"r²SCAN+rVV10": {"highest_filled": -4.53, "lowest_empty": -0.76}, "HSE06-D3(BJ)": {"highest_filled": -5.15, "lowest_empty": -0.75}}}}, "precursor_on_the_clean_surfaces": {"TiN(100)": {"cell": "1.16 nm², 104 atoms before the gas, 3×3 k-points and 540 eV", "doubts": ["Some of these results are doubtful; see the notes after them."], "whole_molecule": {"held_by": "4 bonds between its O and the face's Ti and 1 bond between its Ru and the face's N", "shortest_distances_Å": {"its O to the face's Ti": 1.73, "its Ru to the face's N": 1.98}, "its_most_stretched_bond": "Ru–O, by 22%", "bader_charge_of_the_bound_molecule_e": -2.63, "binding_energy_eV": {"r²SCAN+rVV10": -8.75, "rev-vdW-DF2": -7.29, "optB88-vdW": -7.72, "spread": "1.46 eV (17%)"}, "vibrations": "calculated", "desorption": {"log10_rate_constant_per_second": {"r²SCAN+rVV10": [-85.8, -66.1, -52.7], "rev-vdW-DF2": [-68.4, -51.9, -40.8], "optB88-vdW": [-73.5, -56.1, -44.3], "spread": [17.4, 14.2, 11.9]}}}, "fastest_reaction_by_r²SCAN+rVV10_at_250_C": {"equation": "RuO₄ → RuO₂* + O* + O*, in which further bonds part too", "doubts": ["Some of these results are doubtful; see the notes after them."], "sort": "scission of its Ru–O bond", "lengths_at_its_top_Å": {"Ru–O, parting": 2.93}, "bader_charge_of_the_gas's_atoms_at_its_end_e": -3.13, "reaction_energy_eV": {"r²SCAN+rVV10": -7.85, "rev-vdW-DF2": -6.43, "optB88-vdW": -6.95, "spread": "1.42 eV (18%)"}, "vibrations": "calculated", "notes_on_the_results": {"doubts": ["By r²SCAN+rVV10 at 250 °C its product mostly falls back, so its rate rests on the assumed further step, and would be higher if that is quicker.", "One of its bonds parts where no saddle was located, so its saddle is that of another stage.", "Bonds other than its own changed too, and the energies include that."]}}, "notes_on_the_results": {"doubts": ["The bound molecule has a bond far longer than in the gas (Ru–O, by 22%), so it's only loosely called whole."]}}, "Si₃N₄": {"cell": "1.16 nm², 105 atoms before the gas, 1×1 k-points and 540 eV", "doubts": ["Some of these results are doubtful; see the notes after them."], "whole_molecule": {"held_by": "2 bonds between its O and the face's Si and 2 bonds between its Ru and the face's N", "shortest_distances_Å": {"its O to the face's Si": 1.71, "its Ru to the face's N": 2.25}, "its_most_stretched_bond": "Ru–O, by 12%", "bader_charge_of_the_bound_molecule_e": -1.37, "binding_energy_eV": {"r²SCAN+rVV10": -1.02, "rev-vdW-DF2": -0.7, "optB88-vdW": -0.89, "HSE06-D3(BJ)": -0.78, "spread": "0.32 eV (31%)"}, "vibrations": "calculated", "desorption": {"log10_rate_constant_per_second": {"r²SCAN+rVV10": [6.9, 9.0, 10.4], "rev-vdW-DF2": [10.8, 12.2, 13.1], "optB88-vdW": [8.5, 10.3, 11.5], "HSE06-D3(BJ)": [9.8, 11.4, 12.4], "spread": [3.9, 3.2, 2.7]}}}, "fastest_reaction_by_r²SCAN+rVV10_at_250_C": {"equation": "RuO₄ → RuO₄*, with new covalent bonds", "doubts": ["Some of these results are doubtful; see the notes after them."], "sort": "a reaction in which the face's Si–N bond parts", "lengths_at_its_top_Å": {"Si–N, parting": 2.58, "O–N, forming": 2.94, "O–Si, forming": 3.66}, "bader_charge_of_the_gas's_atoms_at_its_end_e": -1.26, "reaction_energy_eV": {"r²SCAN+rVV10": -1.44, "rev-vdW-DF2": -0.91, "optB88-vdW": -1.12, "HSE06-D3(BJ)": -1.99, "spread": "1.08 eV (75%)"}, "vibrations": "calculated and estimated", "notes_on_the_results": {"doubts": ["Its top has no imaginary vibration among the atoms that were moved, so it's very flat, or needs more of the face to move.", "Its reaction energy is that of a lower form of the product, to which no way was calculated."]}}, "other_reactions": [{"equation": "N–H* + RuO₄ → N–RuO₃(OH)*", "doubts": ["Some of these results are doubtful; see the notes after them."], "r²SCAN+rVV10": {"reaction_energy_eV": -0.33}, "notes_on_the_results": {"doubts": ["At 250 °C its product mostly falls back.", "The total spin changes on its way, and that crossing wasn't calculated.", "A path with a saddle 0.94 eV lower was passed over, for its poorer product or its other stages."]}}], "notes_on_the_results": {"doubts": ["In r²SCAN+rVV10 both the bound molecule and the face have gained spin, so an electron has probably moved between them, and the binding includes that.", "D3's coefficients for Ru switch near these structures, by a step of about 0.11 eV for each such atom, so HSE06-D3(BJ)'s values are less sure.", "The program warned of the electronic state or energy of the bound molecule (changed order)."]}}}, "inhibitor_on_the_clean_surfaces": {"TiN(100)": {"cell": "1.16 nm², 104 atoms before the gas, 3×3 k-points and 540 eV", "whole_molecule": {"held_by": "1 bond between its Si and the face's N and 3 bonds between its O and the face's Ti", "shortest_distances_Å": {"its Si to the face's N": 1.77, "its O to the face's Ti": 2.15}, "its_most_stretched_bond": "Si–O, by 12%", "bader_charge_of_the_bound_molecule_e": 0.0, "binding_energy_eV": {"r²SCAN+rVV10": -2.17, "rev-vdW-DF2": -1.76, "optB88-vdW": -1.92, "spread": "0.41 eV (19%)"}, "vibrations": "calculated", "desorption": {"log10_prefactor_per_second_at_250_C": 21.5, "log10_rate_constant_per_second": {"r²SCAN+rVV10": [-3.1, 1.6, 4.8], "rev-vdW-DF2": [1.7, 5.5, 8.1], "optB88-vdW": [-0.1, 4.1, 6.9], "spread": [4.8, 3.9, 3.3]}}}, "fastest_reaction_by_r²SCAN+rVV10_at_250_C": {"equation": "Si(nBu)(OH)₃ → C₄H₁₁O₃Si* + H*, by O–H scission, with the H going to the face's N", "doubts": ["Some of these results are doubtful; see the notes after them."], "sort": "scission of its O–H bond at the face's N", "lengths_at_its_top_Å": {"O–H, parting": 1.16, "H–N, forming": 1.37}, "bader_charge_of_the_gas's_atoms_at_its_end_e": -0.38, "reaction_energy_eV": {"r²SCAN+rVV10": -2.06, "rev-vdW-DF2": -1.69, "optB88-vdW": -1.92, "spread": "0.37 eV (18%)"}, "vibrations": "calculated", "log10_prefactor_per_second_at_250_C": 14.3, "notes_on_the_results": {"doubts": ["By r²SCAN+rVV10 at 250 °C its H could return within a second, so its rate holds only if that H is carried off."]}}, "other_reactions": [{"equation": "Si(nBu)(OH)₃ → Si(nBu)(OH)₂* + OH*", "r²SCAN+rVV10": {"reaction_energy_eV": -1.64}, "notes_on_the_results": {"doubts": ["At 250 °C its product mostly falls back."]}}]}, "Si₃N₄": {"cell": "1.16 nm², 105 atoms before the gas, 1×1 k-points and 540 eV", "whole_molecule": {"held_by": "2 hydrogen bonds between its H and the face's N and 1 hydrogen bond between its O and the face's H", "shortest_distances_Å": {"its H to the face's N": 1.81, "its O to the face's H": 2.09}, "its_most_stretched_bond": "O–H, by 4%", "bader_charge_of_the_bound_molecule_e": -0.1, "binding_energy_eV": {"r²SCAN+rVV10": -1.44, "rev-vdW-DF2": -1.32, "optB88-vdW": -1.54, "HSE06-D3(BJ)": -1.54, "ωB97M-V": -1.42, "spread": "0.22 eV (15%)"}, "vibrations": "calculated", "desorption": {"log10_prefactor_per_second_at_250_C": 20.2, "log10_rate_constant_per_second": {"r²SCAN+rVV10": [4.1, 7.2, 9.3], "rev-vdW-DF2": [5.7, 8.4, 10.3], "optB88-vdW": [3.0, 6.3, 8.5], "HSE06-D3(BJ)": [3.0, 6.3, 8.5], "ωB97M-V": [4.5, 7.5, 9.5], "spread": [2.7, 2.1, 1.8]}}}, "fastest_reaction_by_r²SCAN+rVV10_at_250_C": {"equation": "Si(nBu)(OH)₃ → C₄H₁₁O₃Si* + H*, by O–H scission, opening one of the face's Si–N bonds", "doubts": ["Some of these results are doubtful; see the notes after them."], "sort": "scission of its O–H bond", "lengths_at_its_top_Å": {"O–H, parting": 2.13, "N–Si, parting": 1.9, "H–N, forming": 1.02, "O–Si, forming": 2.43}, "bader_charge_of_the_gas's_atoms_at_its_end_e": -0.56, "reaction_energy_eV": {"r²SCAN+rVV10": -2.11, "rev-vdW-DF2": -1.93, "optB88-vdW": -2.19, "HSE06-D3(BJ)": -2.11, "ωB97M-V": -2.06, "spread": "0.26 eV (12%)"}, "vibrations": "calculated", "log10_prefactor_per_second_at_250_C": 12.3, "notes_on_the_results": {"doubts": ["On its path the molecule comes near its periodic image, so the values include that contact.", "Its reaction energy is that of a lower form of the product, to which no way was calculated."]}}, "other_reactions": [{"equation": "NH₂* + Si(nBu)(OH)₃ → C₄H₁₁O₃Si* + NH₃"}, {"equation": "N–H* + Si(nBu)(OH)₃ → N–Si(nBu)(OH)₂* + H₂O"}]}}, "inhibitor_layers": {"TiN(100)": {"form": "a layer of SiC₄H₁₁O₃ from Si(nBu)(OH)₃, held by O–Ti bonds (Si(nBu)(OH)₃ → SiC₄H₁₁O₃* + ½ H₂)", "doubts": ["Some of these results are doubtful; see the notes after them."], "molecules_in_the_cell": 10, "molecules_per_nm2": 5.6, "height_Å": 8.9, "bonds_to_the_face": {"O–Ti": {"for_each_molecule": 2.0, "mean_Å": 2.04}}, "share_of_the_face_hidden_from_above": 1.0, "widest_opening_from_above_Å": 0.0, "widest_opening_with_one_missing_Å": 1.0, "energy_of_adding_the_first_eV": {"r²SCAN+rVV10": -2.64, "rev-vdW-DF2": -2.26, "optB88-vdW": -2.54, "spread": "0.38 eV (14%)"}, "loss_by_heat": {"equation": "2 SiC₄H₁₁O₃* → SiC₄H₁₂O₃* + C₄H₁₀ + SiO₃*", "doubts": ["Some of these results are doubtful; see the notes after them."], "reaction_energy_eV": {"r²SCAN+rVV10": 1.38, "rev-vdW-DF2": 1.27, "optB88-vdW": 1.21, "spread": "0.17 eV (12%)"}, "vibrations": "calculated and estimated", "log10_rate_of_crossing_its_top_per_molecule_per_second": {"r²SCAN+rVV10": [-7.1, -3.2, -0.5], "rev-vdW-DF2": [-5.9, -2.2, 0.3], "optB88-vdW": [-6.2, -2.5, 0.1], "spread": [1.2, 1.0, 0.8]}, "notes_on_the_results": {"doubts": ["By r²SCAN+rVV10 at 250 °C its product mostly falls back, so its rate of crossing is an upper limit on its decomposing by this path.", "Bonds other than its own changed too, and the energies include that.", "In 2 SiC₄H₁₁O₃* → SiC₄H₁₂O₃* + C₄H₁₀ + SiO₃* nothing was followed to the gas. Its products lie where the path ended, which may be far above their lowest places. So the molecule may decompose nearly as fast as it crosses that top."]}}, "loss_by_H₂": {"equation": "C₄H₁₁O₃Si* + H₂ → Si(nBu)(OH)₃ + H*", "doubts": ["Some of these results are doubtful; see the notes after them."], "reaction_energy_with_the_by_product_in_the_gas_eV": {"r²SCAN+rVV10": 3.18, "rev-vdW-DF2": 2.7, "optB88-vdW": 3.02, "spread": "0.48 eV (15%)"}, "vibrations": "calculated", "log10_rate_per_molecule_per_second": {"r²SCAN+rVV10": [-30.7, -24.0, -19.5], "rev-vdW-DF2": [-30.7, -24.0, -19.5], "optB88-vdW": [-31.1, -24.4, -19.8], "spread": [0.4, 0.4, 0.3]}, "notes_on_the_results": {"doubts": ["A stretch of its way has no located saddle, and a higher one may lie there."]}}, "notes_on_the_results": {"doubts": ["The program warned of the cell with 6 molecules (density in vacuum).", "The program warned of the cell with 7 molecules (density in vacuum).", "The program warned of the cell with 8 molecules (density in vacuum).", "The program warned of the cell with 9 molecules (density in vacuum).", "The program warned of the cell with 10 molecules (density in vacuum).", "The program warned of the layer with a hole (density in vacuum)."]}}, "Si₃N₄": {"form": "a layer of SiC₄H₁₁O₃ from Si(nBu)(OH)₃, held by O–Si bonds, in place of some of the face's NH₂ (Si(nBu)(OH)₃ + NH₂* → SiC₄H₁₁O₃* + NH₃)", "molecules_in_the_cell": 4, "molecules_per_nm2": 3.4, "height_Å": 6.3, "bonds_to_the_face": {"O–Si": {"for_each_molecule": 1.0, "mean_Å": 1.63}}, "hydrogen_bonds": {"the face's N–H to its O": {"for_each_molecule": 0.8, "mean_Å": 2.15}, "its O–H to the face's N": {"for_each_molecule": 0.8, "mean_Å": 1.95}}, "share_of_the_face_hidden_from_above": 0.95, "widest_opening_from_above_Å": 1.1, "widest_opening_with_one_missing_Å": 4.2, "face's_protons_left_in_the_cell": {"N–H": 7}, "energy_of_adding_the_first_eV": {"r²SCAN+rVV10": -1.64, "rev-vdW-DF2": -1.54, "optB88-vdW": -1.74, "HSE06-D3(BJ)": -1.75, "ωB97M-V": -1.65, "spread": "0.21 eV (13%)"}, "loss_by_heat": {"equation": "C₄H₁₁O₃Si* + H* → C₄H₁₀ + H₂O₃Si*", "reaction_energy_with_the_by_product_in_the_gas_eV": {"r²SCAN+rVV10": 0.07, "rev-vdW-DF2": 0.13, "optB88-vdW": 0.28, "HSE06-D3(BJ)": 0.12, "ωB97M-V": 0.04, "spread": "0.24 eV"}, "vibrations": "calculated", "log10_rate_per_molecule_per_second": {"r²SCAN+rVV10": [-22.6, -15.9, -11.4], "rev-vdW-DF2": [-22.8, -16.1, -11.5], "optB88-vdW": [-23.7, -16.9, -12.2], "HSE06-D3(BJ)": [-23.9, -17.0, -12.3], "ωB97M-V": [-24.6, -17.5, -12.7], "spread": [2.0, 1.6, 1.3]}}, "loss_by_H₂": {"equation": "C₄H₁₁O₃Si* + H₂ → Si(nBu)(OH)₃ + H*", "reaction_energy_with_the_by_product_in_the_gas_eV": {"r²SCAN+rVV10": 2.5, "rev-vdW-DF2": 2.35, "optB88-vdW": 2.67, "HSE06-D3(BJ)": 2.47, "ωB97M-V": 2.47, "spread": "0.32 eV (13%)"}, "vibrations": "calculated", "log10_rate_per_molecule_per_second": {"r²SCAN+rVV10": [-30.7, -24.2, -19.8], "rev-vdW-DF2": [-30.2, -23.7, -19.4], "optB88-vdW": [-31.1, -24.5, -20.1], "HSE06-D3(BJ)": [-30.7, -24.2, -19.8], "ωB97M-V": [-32.3, -25.5, -20.9], "spread": [2.1, 1.8, 1.5]}}}}, "precursor_on_a_full_layer": {"TiN(100)": {"cell": "1.78 nm², with 350 atoms in the slab and its layer, 2×2 k-points and a cutoff of 540 eV", "whole_molecule": {"held_by": "no bond or hydrogen bond, going by distances", "shortest_distances_Å": {"its O to an inhibitor's H": 2.3}, "height_of_its_Ru_above_the_undisturbed_layer's_highest_heavy_atom_Å": 2.3, "bader_charge_of_the_bound_molecule_e": -0.4, "binding_energy_eV": {"r²SCAN+rVV10": -0.63, "rev-vdW-DF2": -0.48, "optB88-vdW": -0.63, "spread": "0.15 eV (24%)"}, "vibrations": "estimated", "desorption": {"log10_prefactor_per_second_at_250_C": 15.4, "log10_rate_constant_per_second": {"r²SCAN+rVV10": [9.2, 10.4, 11.2], "rev-vdW-DF2": [11.0, 11.8, 12.4], "optB88-vdW": [9.2, 10.4, 11.2], "spread": [1.8, 1.4, 1.2]}}}, "fastest_reaction_by_r²SCAN+rVV10_at_250_C": {"equation": "[C₄H₁₀O₃Si]H* + RuO₄ → [C₄H₁₀O₃Si]ORuO₂(OH)*, where the inhibitor's group is in square brackets", "sort": "an attack at a C–H bond of the inhibitor's, whose carbon is bonded to C", "lengths_at_its_top_Å": {"C–H, parting": 1.53, "H–O, forming": 1.1, "C–O, forming": 2.39}, "reaction_energy_eV": {"r²SCAN+rVV10": -1.6, "rev-vdW-DF2": -1.24, "optB88-vdW": -1.37, "spread": "0.36 eV (23%)"}, "vibrations": "estimated", "log10_prefactor_per_second_at_250_C": 10.8}}, "Si₃N₄": {"cell": "1.16 nm², with 169 atoms in the slab and its layer, 1×1 k-points and a cutoff of 540 eV", "not_searched": ["The clean face's reaction N–H* + RuO₄ → N–RuO₃(OH)* wasn't searched here."], "whole_molecule": {"held_by": "hydrogen bonding of its O to an inhibitor's H", "shortest_distances_Å": {"its O to an inhibitor's H": 2.02}, "height_of_its_Ru_above_the_undisturbed_layer's_highest_heavy_atom_Å": -0.8, "bader_charge_of_the_bound_molecule_e": -0.1, "binding_energy_eV": {"r²SCAN+rVV10": -0.44, "rev-vdW-DF2": -0.32, "optB88-vdW": -0.53, "HSE06-D3(BJ)": -0.41, "spread": "0.21 eV (48%)"}, "vibrations": "estimated", "desorption": {"log10_prefactor_per_second_at_250_C": 15.4, "log10_rate_constant_per_second": {"r²SCAN+rVV10": [11.5, 12.2, 12.7], "rev-vdW-DF2": [12.9, "at once", "at once"], "optB88-vdW": [10.4, 11.4, 12.0], "HSE06-D3(BJ)": [11.9, 12.6, 13.0], "spread": [2.5, null, null]}}}, "fastest_reaction_by_r²SCAN+rVV10_at_250_C": {"equation": "[C₄H₁₀O₃Si]H* + RuO₄ → [C₄H₁₀O₃Si]ORuO₂(OH)*, where the inhibitor's group is in square brackets", "sort": "an attack at a C–H bond of the inhibitor's, whose carbon is bonded to C and Si", "lengths_at_its_top_Å": {"C–H, parting": 1.43, "H–O, forming": 1.16, "C–O, forming": 2.57}, "reaction_energy_eV": {"r²SCAN+rVV10": -1.3, "rev-vdW-DF2": -0.97, "optB88-vdW": -1.12, "HSE06-D3(BJ)": -2.0, "spread": "1.03 eV (79%)"}, "vibrations": "calculated and estimated", "log10_prefactor_per_second_at_250_C": 12.0}}}, "precursor_on_a_layer_with_one_molecule_missing": {"Si₃N₄": {"cell": "1.16 nm², with 153 atoms in the slab and its layer, 1×1 k-points and a cutoff of 540 eV", "not_searched": ["The clean face's reaction N–H* + RuO₄ → N–RuO₃(OH)* wasn't searched here."], "whole_molecule": {"held_by": "hydrogen bonding of its O to an inhibitor's H", "shortest_distances_Å": {"its O to an inhibitor's H": 2.26}, "height_of_its_Ru_above_the_undisturbed_layer's_highest_heavy_atom_Å": -3.1, "bader_charge_of_the_bound_molecule_e": -0.1, "binding_energy_eV": {"r²SCAN+rVV10": -0.84, "rev-vdW-DF2": -0.75, "optB88-vdW": -0.95, "HSE06-D3(BJ)": -0.81, "spread": "0.20 eV (24%)"}, "vibrations": "estimated", "desorption": {"log10_prefactor_per_second_at_250_C": 15.4, "log10_rate_constant_per_second": {"r²SCAN+rVV10": [6.8, 8.4, 9.5], "rev-vdW-DF2": [7.8, 9.3, 10.3], "optB88-vdW": [5.4, 7.3, 8.6], "HSE06-D3(BJ)": [7.1, 8.7, 9.7], "spread": [2.4, 2.0, 1.7]}}}, "fastest_reaction_by_r²SCAN+rVV10_at_250_C": {"equation": "[C₄H₁₀O₃Si]H* + RuO₄ → [C₄H₁₀O₃Si]ORuO₂(OH)*, where the inhibitor's group is in square brackets", "sort": "an attack at a C–H bond of the inhibitor's, whose carbon is bonded to C", "lengths_at_its_top_Å": {"C–H, parting": 1.41, "H–O, forming": 1.16, "C–O, forming": 2.66}, "reaction_energy_eV": {"r²SCAN+rVV10": -1.1, "rev-vdW-DF2": -0.8, "optB88-vdW": -0.93, "HSE06-D3(BJ)": -1.82, "spread": "1.02 eV (93%)"}, "vibrations": "calculated and estimated", "log10_prefactor_per_second_at_250_C": 12.6, "notes_on_the_results": {"doubts": ["The search met a form of the layer that lies 0.21 eV below the one that it was given, and its energies count from that."]}}, "notes_on_the_results": {"doubts": ["The search met a form of the layer that lies 0.21 eV below the one that it was given, and its energies count from that."]}}}, "comparison": {"about": "These are calculated steps on ideal slabs, and no forecast of whether or where a film grows, even where the methods agree. A rule that we built on such steps called 22 of 50 published cases of selective deposition rightly (44%), where always saying “no selectivity” gets 25. What follows comes from the same states as the rates above. The precursor's uptake is how often an empty site gains it for at least a second. Where the bound molecule stays that long, every collision is assumed to count, less any that a calculated saddle before that state turns back. Otherwise it's the collisions times the chance of its likeliest reaction that leaves its central atom there. It has a range where a product can fall back or carry that atom off, or where the whole molecule, if it ignored its neighbours, would fill most sites but leaves within a second, as the further step that uses that state up takes a second or no time. Where r²SCAN+rVV10 has a by-product leave within that second, its calculated exit is the further step, and gives no range. By our own criterion the inhibitor stays where a lone molecule takes the layer's form within 100 s at 100 Pa, and then can't return to the gas within a second. A form that loses an H to a metal, or an acidic one to a bare metallic nitride's N or a metal's adsorbed O (whose hop to the metal is assumed), stays instead unless it's over 0.2 eV uphill in free energy, with that H adsorbed or gone as H₂ at 0.1 Pa, and always where we lack the H's energy. The layer is then taken to be complete, unless heat removes one of its molecules, or takes one over the top of a scission on a metal (other than a β hydrogen's), within a second, which may only thin it, and the precursor then has no rate. Nor has it where a form that wouldn't last crosses such a top, or loses one of two fragments other than H, sooner than it returns to the gas. Otherwise, where no form stays the surface is taken to be clean, though a few molecules may still break there, and where only another form does, whose layer wasn't calculated, the precursor has no rate. A layer is full by our own cut-off on what a further molecule gains, and a missing molecule's site is as it was before the inhibitor came. Further bonds, cross-links and reactions of a molecule's leftover ligands are left out, and only a few sorts of loss were searched. A form that has given off a by-product is assumed not to return, though on a hydroxylated oxide it might, by taking a neighbouring OH's proton.", "the_inhibitor's_fate": {"TiN(100)": {"r²SCAN+rVV10": ["stays", "stays", "stays"], "rev-vdW-DF2": ["stays", "stays", "thins or decomposes"], "optB88-vdW": ["stays", "stays", "thins or decomposes"]}, "Si₃N₄": {"r²SCAN+rVV10": ["stays", "stays", "stays"], "rev-vdW-DF2": ["stays", "stays", "stays"], "optB88-vdW": ["stays", "stays", "stays"], "HSE06-D3(BJ)": ["stays", "stays", "stays"], "ωB97M-V": ["stays", "stays", "stays"]}}, "log10_of_the_precursor's_uptake_on_TiN(100)_over_that_on_Si₃N₄": {"without the inhibitor": {"r²SCAN+rVV10": ["7.5 to 10.4", "6.9 to 9.2", "6.4 to 8.4"], "rev-vdW-DF2": [9.5, 9.0, "7.8 to 10.1"], "optB88-vdW": [7.9, 7.3, "6.7 to 8.4"], "spread": [2.5, 2.1, 1.7]}}, "at_250_C": {"the inhibitor": "By r²SCAN+rVV10, on TiN(100) the inhibitor stays, and on Si₃N₄ it stays. On TiN(100) the layer's form lasts only if the H that it loses is carried off. On TiN(100) each of its molecules keeps a reactive group on its Si, whose further reactions are left out. On Si₃N₄ one more molecule would still lower the free energy, by about 0.7 eV, so a real layer may be denser, and may block better. On Si₃N₄ each of its molecules keeps a reactive group on its Si, whose further reactions are left out.", "without the inhibitor": "By r²SCAN+rVV10, on TiN(100) the precursor binds by 8.8 eV and stays, and is assumed to be taken up at every collision, which is an upper limit, as any barrier on its way in is left out. On TiN(100) its bound state already has a bond far longer than in the gas, and so is partly reacted. On Si₃N₄ the precursor is taken up by reacting (RuO₄ → RuO₄*, with new covalent bonds), at about 10^-5 s⁻¹, or at about 10^-3 s⁻¹ if the product of another path (N–H* + RuO₄ → N–RuO₃(OH)*), which can fall back, is used up at once. Its calculated uptake is at least tenfold faster on TiN(100) by all 3 methods."}}, "run_times": {"about": "Measured hours of all the calculations that this pair draws on, most of which other records share. A card is a GPU.", "programs": ["dft", "dft", "PET-MAD-S 1.6.0", "simple-dftd3 1.7"], "r²SCAN+rVV10": {"core_hours": 2457.17}, "rev-vdW-DF2": {"core_hours": 231.27}, "optB88-vdW": {"core_hours": 271.82}, "HSE06-D3(BJ)": {"core_hours": 57.22, "card_hours": 0.1}, "ωB97M-V": {"core_hours": 170.34, "card_hours": 0.03}, "searches, and other runs": {"core_hours": 1394.42, "card_hours": 0.29}}}